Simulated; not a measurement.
{"formula": "SnPO3F", "space_group": "P2_1/c", "property": "lattice thermal conductivity", "of": {"temperature_K": 300}, "method": {"name": "the phonons' Boltzmann equation with three-phonon, four-phonon and isotope scattering, and wave-like tunnelling between branches, on forces from r²SCAN+rVV10", "program": "The DFT code, phono3py 4.13 and FourPhonon 1.3, with our own scripts for the force constants", "known_error": "In our test of r²SCAN+rVV10 near 300 K on 14 crystals of layers or chains, and none of molecules, it was typically a factor of 1.4 from the measured value, and mostly too high."}, "notes": ["The crystal is taken as perfectly ordered, and any mixing of its elements on one kind of site, as in a solid solution, would usually lower the conductivity, and greatly if their masses differ widely.", "The conductivity is a mean over directions, for the perfect lattice as it is at 0 K, whether or not that survives to this temperature.", "The force constants were fitted to the forces in 70 randomly displaced supercells, with Born charges found by perturbation theory with r²SCAN.", "The strongest bonds set the cubic forces' share, which says little of a loosely held atom.", "The carriers' medians are weighted by the heat that each mode carries, and that of the free path needn't be the product of the other two. These medians follow whichever modes still carry the heat, so more scattering can raise them.", "Branches are counted from the lowest at each wavevector.", "The phonons' mesh has 231 wavevectors, and a listed mode's share of the heat is that of all its equivalent wavevectors together. The modes nearest Γ also stand for the longer waves that the mesh misses, so their shares, and those of the lowest frequencies, depend on the mesh. The four-phonon rates are sampled at random, so the lifetime and share of a mode that is scattered mostly that way can be far off.", "Tunnelling between branches is in the conductivity, and is left out of the shares of the heat and of the medians.", "The grains' walls are taken to scatter every phonon.", "An element's sites are numbered in the order in which the structure lists them.", "Wavevectors q are in the reciprocal axes of the conventional cell.", "The values leave out spin–orbit coupling.", "The remaining notes are on the crystal's structure and ground state.", "The gap in r²SCAN+rVV10 is typically 20 to 30% too narrow, by our tests."], "caution": "Some of these results are doubtful; see the notes after them.", "values": {"conductivity_W_per_m_K": 1.4, "conductivity_by_axis_W_per_m_K": {"a": null, "b": null, "c": null}, "principal_conductivities_W_per_m_K": [null, null, 2.1], "isotopically_pure_conductivity_W_per_m_K": 1.4, "conductivity_in_100_nm_grains_W_per_m_K": 1.1, "frequency_below_which_heat_is_carried_in_100_nm_grains_cm-1": {"50%": 49, "90%": 251}, "percent_of_heat_by_the_lowest_three_branches_in_100_nm_grains": 48, "lattice_thermal_diffusivity_mm2_per_s": 0.69, "isochoric_heat_capacity_MJ_per_m3_K": 2.0, "heat_carriers": {"median_free_path_nm": 11, "median_speed_km_per_s": 1.8, "median_lifetime_ps": 5.9, "percent_of_heat_capacity_that_carries_half_the_heat": 1.0}, "frequency_below_which_heat_is_carried_cm-1": {"50%": 41, "90%": 229}, "percent_of_heat_by_frequency_cm-1": {"0 to 50": 60, "50 to 100": 23, "100 to 150": 2, "150 to 200": 3, "200 to 250": 3, "250 to 300": 1, "300 to 350": 0, "350 to 400": 2, "400 to 450": 1, "over 450": 4}, "percent_of_heat_by_branch": {"1": 18, "2": 17, "3": 22, "4": 7, "5": 7, "6": 3, "7 to 72": 26}, "modes_that_carry_the_most_heat": [{"branch": 3, "at": "q = (1/11, 0, 0)", "equivalent_wavevectors": 2, "frequency_cm-1": 29, "speed_km_per_s": 4.3, "lifetime_ps": 31, "percent_of_heat": 7.0}, {"branch": 3, "at": "q = (0, 0, 1/7)", "equivalent_wavevectors": 2, "frequency_cm-1": 26, "speed_km_per_s": 3.8, "lifetime_ps": 19, "percent_of_heat": 4.5}, {"branch": 2, "at": "q = (1/11, 0, 0)", "equivalent_wavevectors": 2, "frequency_cm-1": 16, "speed_km_per_s": 2.3, "lifetime_ps": 36, "percent_of_heat": 2.4}, {"branch": 1, "at": "q = (0, 0, 1/7)", "equivalent_wavevectors": 2, "frequency_cm-1": 17, "speed_km_per_s": 2.4, "lifetime_ps": 24, "percent_of_heat": 2.2}, {"branch": 1, "at": "q = (1/11, 0, 0)", "equivalent_wavevectors": 2, "frequency_cm-1": 16, "speed_km_per_s": 2.3, "lifetime_ps": 30, "percent_of_heat": 2.0}, {"branch": 3, "at": "q = (1/11, 0, −1/7)", "equivalent_wavevectors": 2, "frequency_cm-1": 30, "speed_km_per_s": 3.2, "lifetime_ps": 13, "percent_of_heat": 1.9}, {"branch": 1, "at": "q = (0, 1/3, 0)", "equivalent_wavevectors": 2, "frequency_cm-1": 20, "speed_km_per_s": 2.2, "lifetime_ps": 20, "percent_of_heat": 1.9}, {"branch": 2, "at": "q = (1/11, 1/3, 0)", "equivalent_wavevectors": 4, "frequency_cm-1": 27, "speed_km_per_s": 2.2, "lifetime_ps": 11, "percent_of_heat": 1.7}], "heat_capacity_weighted_anharmonic_linewidth_percent_of_frequency": 2.8, "cubic_forces_at_classical_thermal_displacements_percent_of_harmonic": 14, "four_phonon_percent_of_heat_carrying_phonons_scattering": 20, "tunnelling_percent_of_conductivity": 14}, "structure": {"cell": {"a": 4.623, "b": 12.443, "c": 6.099, "beta": 98.1}, "sites": [["Sn", "4e", 0.0289, 0.1249, 0.2655], ["P", "4e", 0.4029, 0.6483, 0.8419], ["O", "4e", 0.2132, 0.7302, 0.7071], ["O", "4e", 0.2401, 0.5752, 0.9829], ["O", "4e", 0.3138, 0.1948, 0.5387], ["F", "4e", 0.4998, 0.5718, 0.6614]], "relaxed_in": "r²SCAN+rVV10", "starting_structure": "a calculated one from the Materials Project"}, "ground_state": {"method": "r²SCAN+rVV10", "program": "dft", "energy_above_hull_meV_per_atom": 0, "magnetic_order": "none"}, "notes_on_the_results": {"notes": ["The direction of the lowest principal value lies along b.", "The lowest value by direction isn't settled, since much of it is tunnelling between modes, which this method overestimates across weakly bound layers or chains. So only the highest counts as a value.", "The conductivity would be 29% higher without four-phonon scattering, and unchanged in the relaxation-time approximation.", "Our own correction for the longest sound waves, which phono3py's mesh samples poorly, gives 13% of the conductivity.", "Tunnelling isn't calculated again for the mean values without four-phonon scattering, with one isotope of each element and in grains, but is held at 0.20 W/(m K).", "By the fitted force constants, the lowest optical mode at Γ is 44 cm⁻¹, with 65% of its kinetic energy on Sn, 20% on O (10% on O1) and 11% on P; and the lowest mode of the waves that double the cell, at q = (0, 1/2, 0), is 29 cm⁻¹, moving the atoms mostly along a, with 58% of its kinetic energy on Sn, 20% on O and 13% on P. Under 40 cm⁻¹ the fit can be off by tens of cm⁻¹, and can hide a weak instability.", "A separate calculation of its harmonic spectrum, by frozen waves, found no imaginary mode at its own wavevectors."]}, "run_times": {"this_property": ["Drawing of randomly displaced supercells: 2 s on 4 vCPUs (AMD EPYC).", "r²SCAN+rVV10 single point, 68 runs: from 7 s (72 atoms, 3 k-points) to 29 s (120 atoms, 6 k-points) on 16 vCPUs, summing to 16 min.", "r²SCAN+rVV10 single point, 6 runs (72 atoms, 2 k-points): 18 to 26 s each on 4 vCPUs, summing to 2.1 min.", "r²SCAN DFPT permittivity and Born charges with their ground state (24 atoms, 24 k-points, further k-points of its own for the field's response): 15 s on 16 vCPUs (AMD EPYC).", "phono3py and FourPhonon, phonon Boltzmann transport with three-phonon scattering and randomly sampled four-phonon processes, after a fit of force constants to given forces (24 atoms, 231 three-phonon q-points): 6.5 min on 16 vCPUs (AMD EPYC).", "Together these used 6.1 vCPU-hours."]}}